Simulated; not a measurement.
{"series": "Selective deposition: each precursor, with no inhibitor, on two surfaces. The first is bare TiC(100), and the second is amorphous SiO₂ with 4.1 OH per nm²", "what_changes": "the precursor", "about": "These values are gathered from the members' own records, and the series may have further members that aren't given here. A pair of members is compared in the methods that have both. The methods disagree on it if two put it in opposite orders, each by more than any stated margin, and it's otherwise too close to tell if one is within that margin. Signs are counted likewise. A percentage is null where the mean size is within the margin. Agreement between methods doesn't show that they're right.", "quantities": [{"quantity": "log₁₀ of the precursor's uptake on the first surface over that on the second, at 250 °C", "methods_and_checks": ["Plane-wave PAW DFT, on periodic slabs. Learned potentials quenched any glass and proposed the poses and paths, and r²SCAN+rVV10 refined the lowest, so it gives the structures, bond lengths and charges. The other functionals' energies are single points on those structures, with hybrids only where the slab has a gap. A lower pose or path may exist, and only a few sorts of first reaction were searched. Rates are by transition-state theory, with the precursor at 10 Pa, and some vibrations only estimated. They can't exceed the collisions, so methods that reach that limit agree whatever their barriers. The precursor's uptake is how often an empty site gains it for at least a second. Where the bound molecule stays that long, every collision is assumed to count, less any that a calculated saddle before that state turns back. Otherwise it's the collisions times the chance of its likeliest reaction that leaves its central atom there. It has a range where a product can fall back or carry that atom off, or where the whole molecule, if it ignored its neighbours, would fill most sites but leaves within a second, as the further step that uses that state up takes a second or no time. Where r²SCAN+rVV10 has a by-product leave within that second, its calculated exit is the further step, and gives no range. A method that gives a member such a range has no value for it, so the tallies leave it out, and can overstate the agreement. An H that splits off on a metal is assumed not to return. rev-vdW-DF2 and optB88-vdW are close kin, so their agreement shows little. A star marks what is bound to the surface, and ·H a molecule or ligand that has taken up a hydrogen. This method's transition states missed our check against measurements: r²SCAN+rVV10 put 18 of 19, mostly of small molecules on silicon and metals, lower against the gas than experiments do, and was off by 0.38 eV on average (76% of their mean size, or 3.7 decades in a rate at 250 °C), and rev-vdW-DF2 by 0.30 eV (59%). A second check judged r²SCAN+rVV10's mean errors by pass marks that we fixed beforehand. Its measurements are mostly of small molecules, and its desorptions mostly of weakly bound ones, near 200 K. The 55 free-energy barriers to desorption from metals were 22% off, mostly too high, which passes, but is no better than guessing one value for all (rev-vdW-DF2 was 30% off, mostly too low, and misses). Without Au and Ag r²SCAN+rVV10's error is 32%, which would miss. The 31 on bare oxides and graphite were 18% off, which passes (rev-vdW-DF2 was 29% off, and misses). The 20 prefactors of desorption were 1.5 decades off, mostly too high, which only just passes, but is no better than guessing one value for all. The 16 free-energy barriers to a first reaction on metals were 26% off, mostly too low, which misses (rev-vdW-DF2 was 26% off, mostly too low, and misses). The 14 free-energy barriers to a layer's decomposition on metals were 51% off, mostly too high, which misses, and is no better than guessing one value for all (rev-vdW-DF2 was 50% off, and misses). The worst was four times too high, in a perfect layer that left its fragments no free site, and 3 more layers gave no value. The 10 chances that a precursor reacts at a collision were 4.2 decades off, too high in 8, which misses, and is no better than guessing one value for all (rev-vdW-DF2 was 4.0 decades off, too high in 8, and misses). About half of those references are our estimates from the dose that saturates a face, whereas the calculation is for its best site. The 12 chances that H₂ or CH₄ reacts at a collision with a metal were 1.6 decades off, too high in 12, which passes (rev-vdW-DF2 was 1.0 decades off, too high in 10, and passes). The 43 full layers' densities were 27% off, which misses. On metals the outcome was right for 42 of 43 molecules that react on heating, and 18 of 27 that leave whole, which misses. Another 5 of its slowest cases hadn't ended. No rate was checked for a precursor of Mo, Ru or Hf, on a native oxide, or for any precursor on a layer. Such calculations failed our test of whether they predict a measured selectivity. A kinetic rule, which we fixed beforehand, turned their energies into a call of growth on one surface, on the other, or with no selectivity. It was right for 22 of 50 published cases (44%), where always saying “no selectivity” is right for 25. Of the 25 selective cases it got 6 and had 3 backwards, and it called 9 of the other 25 selective. Where all the functionals agreed it was right for 19 of 38. On 24 further cases it got 11, as does that same guess. This tests the slabs, the energies and that rule together, and says nothing of any one energy's accuracy. The simpler comparisons of rates that are given here weren't tested themselves, and neither they nor the methods' agreement should be read as a forecast of whether or where a film grows. Each surface is one small, ideal patch, which is taken to stay as it is. A rate is that of the most reactive site that was found, however scarce, so a face with few such sites can seem as reactive as one with many. Steps, grain boundaries, dirt, later reactions, the precursor's decomposition in the gas and the growth of nuclei are left out, so a ratio of first steps' rates isn't a film's selectivity."], "members": [{"member": "Hf(NEtMe)₄ [tetrakis(ethylmethylamido)hafnium]", "note": "By r²SCAN+rVV10, on TiC(100) the precursor is taken up by reacting (Hf(NEtMe)₄ → Hf(NEtMe)₃* + NEtMe*), at about 10^1 s⁻¹, or at about 10^4 s⁻¹ if the whole molecule, which fills most sites but leaves within a second, is used up at once. On TiC(100) that uptake is an empty site's, but most sites hold the whole molecule, and so react at about 10^-1 s⁻¹. On TiC(100) part of that reaction's way has no calculated top, so the rate may be too high. On SiO₂ the precursor is taken up by reacting (O–H* + Hf(NEtMe)₄ → O–Hf(NEtMe)₃* + HNEtMe, with further changes of bonds), at about 10^4 s⁻¹. On SiO₂ DFT didn't search for a barrier on the way to that path's start, so the rate may be too high. Its calculated uptake is left undecided between the two by all 3 methods. It's over 1 s⁻¹ on both by r²SCAN+rVV10 and optB88-vdW. Its binding on TiC(100) has these doubts. The bound molecule comes within 2.7 Å of its periodic image, so its energy includes that contact. Its reaction on TiC(100) has these doubts. One of its bonds parts where no saddle was located, so its saddle is that of another stage. On its path the molecule comes near its periodic image, so the values include that contact. Its reaction on SiO₂ has these doubts. Bonds other than its own changed too, and the energies include that."}, {"member": "HfCl₄ [hafnium tetrachloride]", "note": "By r²SCAN+rVV10, on TiC(100) the precursor binds by 2.8 eV and stays, and is assumed to be taken up at every collision, which is an upper limit, as any barrier on its way in is left out. On SiO₂ the precursor is taken up by reacting (O–H* + HfCl₄ → O–HfCl₃* + HCl), at about 10^4 s⁻¹. Its calculated uptake is within tenfold on the two by all 3 methods. It's over 1 s⁻¹ on both by all 3 methods.", "r²SCAN+rVV10": 0.0, "rev-vdW-DF2": 0.4, "optB88-vdW": 0.0}, {"member": "HfCp(NMe₂)₃ [(cyclopentadienyl)tris(dimethylamido)hafnium]", "note": "By r²SCAN+rVV10, on TiC(100) the precursor is taken up by reacting (HfCp(NMe₂)₃ → Hf(C₅H₅)(NMe₂)₂* + NMe₂*), at about 10^-2 s⁻¹, or at about 10^4 s⁻¹ if that product, which can fall back, is used up at once. On TiC(100) part of that reaction's way has no calculated top, so the rate may be too high. On TiC(100) that reaction may have an easier way than the one that is given, so the rate may be too low. On SiO₂ the precursor is taken up by reacting (O–H* + HfCp(NMe₂)₃ → O–Hf(C₅H₅)(NMe₂)₂* + HNMe₂), at about 10^4 s⁻¹. Its calculated uptake is left undecided between the two by r²SCAN+rVV10 and optB88-vdW, but at least tenfold faster on SiO₂ by rev-vdW-DF2. Its reaction on TiC(100) has these doubts. One of its bonds parts where no saddle was located, so its saddle is that of another stage. Its saddle is very loose, or another motion's. On its path the molecule comes near its periodic image, so the values include that contact. Its binding on SiO₂ has these doubts. One of its paths starts from a minimum at about -1.8 eV in r²SCAN+rVV10, which lies below the bound molecule but wasn't counted as whole. A molecule that settles there is held more firmly, and may face higher barriers, than is given."}, {"member": "Mo(CO)₆ [hexacarbonylmolybdenum]", "note": "By r²SCAN+rVV10, on TiC(100) the precursor is taken up by reacting (Mo(CO)₆ → Mo(CO)₅* + CO*), at about 10^-1 s⁻¹, or at about 10^4 s⁻¹ if that product, which can fall back, is used up at once. On TiC(100) that reaction may have an easier way than the one that is given, so the rate may be too low. On SiO₂ the precursor is taken up by reacting (Mo(CO)₆ → Mo(CO)₅* + CO), at about 10^-5 s⁻¹. Its calculated uptake is at least tenfold faster on TiC(100) by r²SCAN+rVV10 and rev-vdW-DF2, but left undecided between the two by optB88-vdW. Its reaction on TiC(100) has these doubts. Its saddle is very loose, or another motion's. Its reaction energy is that of a lower form of the product, to which no way was calculated."}, {"member": "MoCl₅ [molybdenum pentachloride]", "note": "By r²SCAN+rVV10, on TiC(100) the precursor binds by 4.4 eV and stays, and is assumed to be taken up at every collision, which is an upper limit, as any barrier on its way in is left out. On SiO₂ the precursor is taken up by reacting (O–H* + MoCl₅ → O–MoCl₄* + HCl), at about 10^3 s⁻¹. Its calculated uptake is at least tenfold faster on TiC(100) by r²SCAN+rVV10 and rev-vdW-DF2, but within tenfold on the two by optB88-vdW. It's over 1 s⁻¹ on both by all 3 methods. Its reaction on SiO₂ has these doubts. Another proposed path, which might be lower, came to nothing in DFT.", "r²SCAN+rVV10": 1.0, "rev-vdW-DF2": 2.0, "optB88-vdW": 0.0}, {"member": "MoOCl₄ [tetrachlorooxomolybdenum]", "note": "By r²SCAN+rVV10, on TiC(100) the precursor binds by 3.9 eV and stays, and is assumed to be taken up at every collision, which is an upper limit, as any barrier on its way in is left out. On SiO₂ the precursor is taken up by reacting (O–H* + MoOCl₄ → O–MoOCl₃* + HCl), at about 10^1 s⁻¹. On SiO₂ that reaction may have an easier way than the one that is given, so the rate may be too low. Its calculated uptake is at least tenfold faster on TiC(100) by all 3 methods. It's over 1 s⁻¹ on both by all 3 methods. Its reaction on SiO₂ has these doubts. Its top is that of an earlier step, on the one way that DFT traced back from its path's start, and another way might be lower.", "r²SCAN+rVV10": 2.7, "rev-vdW-DF2": 3.6, "optB88-vdW": 2.4}, {"member": "Ru(tmm)(CO)₃ [tricarbonyl(trimethylenemethane)ruthenium]", "note": "By r²SCAN+rVV10, on TiC(100) the precursor is taken up by reacting (Ru(tmm)(CO)₃ → Ru(tmm)(CO)₂* + CO* (one of its paths)), at about 10^3 s⁻¹, or at about 10^4 s⁻¹ if the whole molecule, which fills most sites but leaves within a second, is used up at once. On TiC(100) a reaction whose path wasn't found could be faster. On SiO₂ the precursor is taken up by reacting (O–H* + Ru(tmm)(CO)₃ → O–Ru(CO)₃(tmm·H)*), at about 10^-4 s⁻¹. Its calculated uptake is at least tenfold faster on TiC(100) by all 3 methods. Its binding on TiC(100) has these doubts. The search for poses also met a reacted state (Ru(tmm)(CO)₃ → RuC₇H₆O₂* + O*) at about -3.2 eV in r²SCAN+rVV10, below the bound molecule and every product on the surface that is given. No path to it is given, so the molecule may be held more firmly than these values and rates suggest. Its reaction on TiC(100) has these doubts. Its reaction energy is that of a lower form of the product, to which no way was calculated. Its reaction on SiO₂ has these doubts. Its reaction energy is that of a lower form of the product, to which no way was calculated."}, {"member": "RuCp₂ [bis(cyclopentadienyl)ruthenium]", "note": "By r²SCAN+rVV10, on TiC(100) the precursor is taken up by reacting (RuCp₂ → C₁₀H₉Ru* + H*, by C–H scission), at about 10^-2 s⁻¹. On SiO₂ the precursor is taken up by reacting (O–H* + RuCp₂ → O–Ru(C₅H₅)* + CpH), at under 10^-10 s⁻¹. Its calculated uptake is at least tenfold faster on TiC(100) by all 3 methods. Its reaction on TiC(100) has these doubts. Its reaction energy is that of a lower form of the product, to which no way was calculated.", "r²SCAN+rVV10": 8.5, "rev-vdW-DF2": 7.5, "optB88-vdW": 5.4}, {"member": "RuO₄ [ruthenium tetroxide]", "note": "By r²SCAN+rVV10, on TiC(100) the precursor binds by 4.4 eV and stays, and is assumed to be taken up at every collision, which is an upper limit, as any barrier on its way in is left out. On SiO₂ the precursor is taken up by reacting (O–H* + RuO₄ → O–RuO₃(OH)*), at under 10^-10 s⁻¹, or at about 10^-6 s⁻¹ if that product, which can fall back, is used up at once. Its calculated uptake is at least tenfold faster on TiC(100) by all 3 methods. Its binding on TiC(100) has these doubts. The single point of the bound molecule has a force of 0.15 eV/Å, where the run that made its structure had 0.02. That run had no spin, and the single point has moments."}], "agreement": {"margin": 1.0, "all methods": {"on_each_member's_sign": {"agree": 2, "disagree": 0, "too_close_to_tell": 2}, "on_each_pair's_order": {"agree": 5, "disagree": 0, "too_close_to_tell": 1}}, "rev-vdW-DF2 against r²SCAN+rVV10": {"on_each_member's_sign": {"agree": 2, "disagree": 0, "too_close_to_tell": 2}, "on_each_pair's_order": {"agree": 5, "disagree": 0, "too_close_to_tell": 1}, "mean_difference": 0.325, "mean_absolute_difference_as_percent_of_the_mean_size": 27.0, "mean_absolute_difference_in_changes_between_members_as_percent_of_their_mean_size": 23.9}, "optB88-vdW against r²SCAN+rVV10": {"on_each_member's_sign": {"agree": 2, "disagree": 0, "too_close_to_tell": 2}, "on_each_pair's_order": {"agree": 5, "disagree": 0, "too_close_to_tell": 1}, "mean_difference": -1.1, "mean_absolute_difference_as_percent_of_the_mean_size": 36.1, "mean_absolute_difference_in_changes_between_members_as_percent_of_their_mean_size": 36.8}}}, {"quantity": "the precursor's binding energy on the first clean surface less that on the second, in eV, which is negative where the first binds it more strongly", "methods_and_checks": ["Plane-wave PAW DFT, on periodic slabs. Learned potentials quenched any glass and proposed the poses and paths, and r²SCAN+rVV10 refined the lowest, so it gives the structures, bond lengths and charges. The other functionals' energies are single points on those structures, with hybrids only where the slab has a gap. A lower pose or path may exist, and only a few sorts of first reaction were searched. This method's transition states missed our check against measurements: r²SCAN+rVV10 put 18 of 19, mostly of small molecules on silicon and metals, lower against the gas than experiments do, and was off by 0.38 eV on average (76% of their mean size, or 3.7 decades in a rate at 250 °C), and rev-vdW-DF2 by 0.30 eV (59%). A second check judged r²SCAN+rVV10's mean errors by pass marks that we fixed beforehand. Its measurements are mostly of small molecules, and its desorptions mostly of weakly bound ones, near 200 K. The 55 free-energy barriers to desorption from metals were 22% off, mostly too high, which passes, but is no better than guessing one value for all (rev-vdW-DF2 was 30% off, mostly too low, and misses). Without Au and Ag r²SCAN+rVV10's error is 32%, which would miss. The 31 on bare oxides and graphite were 18% off, which passes (rev-vdW-DF2 was 29% off, and misses). The 20 prefactors of desorption were 1.5 decades off, mostly too high, which only just passes, but is no better than guessing one value for all. The 16 free-energy barriers to a first reaction on metals were 26% off, mostly too low, which misses (rev-vdW-DF2 was 26% off, mostly too low, and misses). The 14 free-energy barriers to a layer's decomposition on metals were 51% off, mostly too high, which misses, and is no better than guessing one value for all (rev-vdW-DF2 was 50% off, and misses). The worst was four times too high, in a perfect layer that left its fragments no free site, and 3 more layers gave no value. The 10 chances that a precursor reacts at a collision were 4.2 decades off, too high in 8, which misses, and is no better than guessing one value for all (rev-vdW-DF2 was 4.0 decades off, too high in 8, and misses). About half of those references are our estimates from the dose that saturates a face, whereas the calculation is for its best site. The 12 chances that H₂ or CH₄ reacts at a collision with a metal were 1.6 decades off, too high in 12, which passes (rev-vdW-DF2 was 1.0 decades off, too high in 10, and passes). The 43 full layers' densities were 27% off, which misses. On metals the outcome was right for 42 of 43 molecules that react on heating, and 18 of 27 that leave whole, which misses. Another 5 of its slowest cases hadn't ended. No rate was checked for a precursor of Mo, Ru or Hf, on a native oxide, or for any precursor on a layer. These are calculated steps on ideal slabs, and no forecast of whether or where a film grows, even where the methods agree. A rule that we built on such steps called 22 of 50 published cases of selective deposition rightly (44%), where always saying “no selectivity” gets 25."], "members": [{"member": "Hf(NEtMe)₄ [tetrakis(ethylmethylamido)hafnium]", "note": "Its binding on TiC(100) has these doubts. The bound molecule comes within 2.7 Å of its periodic image, so its energy includes that contact.", "r²SCAN+rVV10": -0.73, "rev-vdW-DF2": -0.59, "optB88-vdW": -0.43}, {"member": "HfCl₄ [hafnium tetrachloride]", "r²SCAN+rVV10": -1.51, "rev-vdW-DF2": -1.53, "optB88-vdW": -1.41}, {"member": "HfCp(NMe₂)₃ [(cyclopentadienyl)tris(dimethylamido)hafnium]", "note": "Its binding on SiO₂ has these doubts. One of its paths starts from a minimum at about -1.8 eV in r²SCAN+rVV10, which lies below the bound molecule but wasn't counted as whole. A molecule that settles there is held more firmly, and may face higher barriers, than is given.", "r²SCAN+rVV10": -0.34, "rev-vdW-DF2": -0.21, "optB88-vdW": -0.09}, {"member": "Mo(CO)₆ [hexacarbonylmolybdenum]", "r²SCAN+rVV10": -0.77, "rev-vdW-DF2": -0.55, "optB88-vdW": -0.24}, {"member": "MoCl₅ [molybdenum pentachloride]", "r²SCAN+rVV10": -3.29, "rev-vdW-DF2": -3.11, "optB88-vdW": -2.96}, {"member": "MoOCl₄ [tetrachlorooxomolybdenum]", "r²SCAN+rVV10": -2.9, "rev-vdW-DF2": -2.75, "optB88-vdW": -2.72}, {"member": "Ru(tmm)(CO)₃ [tricarbonyl(trimethylenemethane)ruthenium]", "note": "Its binding on TiC(100) has these doubts. The search for poses also met a reacted state (Ru(tmm)(CO)₃ → RuC₇H₆O₂* + O*) at about -3.2 eV in r²SCAN+rVV10, below the bound molecule and every product on the surface that is given. No path to it is given, so the molecule may be held more firmly than these values and rates suggest.", "r²SCAN+rVV10": -0.91, "rev-vdW-DF2": -0.74, "optB88-vdW": -0.42}, {"member": "RuCp₂ [bis(cyclopentadienyl)ruthenium]", "r²SCAN+rVV10": 0.36, "rev-vdW-DF2": 0.35, "optB88-vdW": 0.46}, {"member": "RuO₄ [ruthenium tetroxide]", "note": "Its binding on TiC(100) has these doubts. The single point of the bound molecule has a force of 0.15 eV/Å, where the run that made its structure had 0.02. That run had no spin, and the single point has moments.", "r²SCAN+rVV10": -3.77, "rev-vdW-DF2": -3.43, "optB88-vdW": -3.43}], "agreement": {"margin": 0.05, "all methods": {"on_each_member's_sign": {"agree": 9, "disagree": 0}, "on_each_pair's_order": {"agree": 34, "disagree": 0, "too_close_to_tell": 2}}, "rev-vdW-DF2 against r²SCAN+rVV10": {"on_each_member's_sign": {"agree": 9, "disagree": 0}, "on_each_pair's_order": {"agree": 35, "disagree": 0, "too_close_to_tell": 1}, "mean_difference": 0.144, "mean_absolute_difference_as_percent_of_the_mean_size": 9.3, "mean_absolute_difference_in_changes_between_members_as_percent_of_their_mean_size": 7.4}, "optB88-vdW against r²SCAN+rVV10": {"on_each_member's_sign": {"agree": 9, "disagree": 0}, "on_each_pair's_order": {"agree": 34, "disagree": 0, "too_close_to_tell": 2}, "mean_difference": 0.291, "mean_absolute_difference_as_percent_of_the_mean_size": 18.0, "mean_absolute_difference_in_changes_between_members_as_percent_of_their_mean_size": 10.8}}}]}